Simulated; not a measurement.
{"formula": "CaO2", "space_group": "Pna2_1", "property": "band gap under pressure", "method": {"name": "r²SCAN, from cells of slightly less and more volume with the shape and atoms relaxed, at 0 K", "program": "dft", "known_error": "In our tests of r²SCAN on nine mostly stiff crystals without moments, the gap's dE/d ln V was on average 1.0 eV from the measured one and its dE/dP 7 meV per GPa, though a soft crystal's error per GPa can be many times that."}, "notes": ["The remaining notes are on the crystal's structure and ground state.", "The gap in r²SCAN is typically 20 to 30% too narrow, by our tests."], "structure": {"cell": {"a": 7.035, "b": 3.581, "c": 5.908}, "sites": [["Ca", "4a", 0.1264, 0.1534, 0], ["O", "4a", 0.081, 0.3492, 0.3933], ["O", "4a", 0.1653, 0.1592, 0.5946]], "relaxed_in": "r²SCAN", "starting_structure": "a calculated one from the Open Quantum Materials Database"}, "values": {"gap_slope_with_pressure_meV_per_GPa": 24.5, "gap_slope_with_log_volume_eV": -2.48, "least_direct_gap_slope_with_log_volume_eV": -2.4, "hydrostatic_bulk_modulus_GPa": 101}, "ground_state": {"method": "r²SCAN", "program": "dft", "energy_above_hull_meV_per_atom": 0, "band_gap_eV": 4.21, "magnetic_order": "none"}, "notes_on_the_results": {"notes": ["With 2% less and more volume (steps of 0.02 in ln V), and the shape and atoms relaxed, the pressure changes by +2.11 and −1.93 GPa, which is a bulk modulus of 101 GPa. Each 1% of volume changes a by 0.33%, b by 0.33% and c by 0.34%.", "The r²SCAN gap changes by +51 meV when squeezed and by −49 meV when stretched, so dE/d ln V is −2.48 eV and dE/dP is 24.5 meV per GPa.", "The least direct gap changes by +49 meV when squeezed and by −47 meV when stretched, so its dE/d ln V is −2.40 eV and its dE/dP is 23.8 meV per GPa."]}, "run_times": {"this_property": ["r²SCAN relaxation in a fixed cell, 6 runs (12 atoms, 270 k-points): from 8 s (1 step) to 15 s (4 steps) on 16 vCPUs (AMD EPYC), summing to 68 s.", "r²SCAN single point with band energies, 3 runs (12 atoms, 60 k-points): from 16 s (bands at 59 k-points) to 18 s (bands at 57 k-points) on 4 vCPUs (AMD EPYC), summing to 51 s.", "Together these used 22 vCPU-minutes."]}}